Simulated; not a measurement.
{"material": "amorphous SiO₂/largely crystalline HfO₂ with an oxide layer of Ge", "family": "dipole layers between amorphous silica and largely crystalline hafnia", "design": {"dopant": "Ge", "codopant": null, "share": 50}, "added_cations_1e14_per_cm2": {"Ge": 7.26}, "method": "Learned potentials made this structure. NEP89 quenched the two films, and PET-MAD relaxed them, and then, with every mass set to 25 u, melted the middle of the stack at 5000 K, held it at 3200 K for 4.5 ps, cooled it to 1400 K in 9 ps and then to 100 K, and relaxed it. r²SCAN at 500 eV (PAW, Γ point, dipole correction) then relaxed it for up to 12 steps, towards 0.12 eV/Å. Atoms tagged 0 stayed where the potentials put them, and those tagged 2 moved as one body. The undoped stacks' and crystalline oxides' values were calculated beforehand in the DFT code, with the same PAW files. A threshold shift is the vacuum step of a blank, which is the same stack with a layer of HfO₂, less this stack's.", "check_against_measurements": "This method missed its check: for six elements, differences between mean shifts were 0.32 V off, where 0.25 was allowed and predicting no change gives 0.44. That supports a large change's direction, and not its size. The other quantities are unchecked. No measured shift was compared for Ge.", "limits": "There is no silicon channel, gate metal or fixed charge, and the layer was put at the interface by hand. The potentials have no explicit long-range electrostatics. PET-MAD's energies favour large dipoles more than r²SCAN's do, so it probably exaggerates differences between layers. The slab's free faces can set its gap. The melt's height is fixed by an assumed volume for each oxide, which the added thickness mostly repeats.", "note": "This is one small glass. Its step scatters from glass to glass by 0.6 to 1.2 V, depending on the layer, so only the mean of many is a prediction. A state's shares are as the DFT code divides it among the atoms, and another division would give other shares.", "zero_of_the_shifts": "The blank only adds HfO₂ to HfO₂, which should shift nothing, yet its vacuum step lies 0.26 ± 0.05 V from that of the stack with no layer, for an unknown cause. So the zero of these shifts is unsure by about that much, and those from the blank were mostly more negative than the measured ones.", "threshold_shift_of_all_cells_V": {"mean": 0.011, "standard_error": 0.078, "cells": 122, "mean_from_the_stack_with_no_layer": 0.277}, "r2SCAN": {"vacuum_step_hafnia_less_silica_eV": -1.992, "slab_gap_eV": 3.987, "highest_filled_state_shares": {"O": 0.95, "Si": 0.0, "Hf": 0.03, "Ge": 0.02}, "lowest_empty_state_shares": {"O": 0.56, "Si": 0.02, "Hf": 0.18, "Ge": 0.24}, "threshold_shift_V": 1.016, "largest_force_left_eV_per_angstrom": 0.644, "dopants": {"Ge": {"effective_coordination_number": 4.24, "oxygen_bond_angstrom": 1.784, "share_of_its_oxygens_on_Si": 0.26, "share_of_its_oxygens_on_Hf": 0.56}}, "Si_O_Si_bridges": 44, "oxygens_on_one_Si": 8, "O_O_bonds": 0}, "structure_from_the_learned_potentials": {"cell_angstrom": [10.5, 10.5, 29.0], "elements": "O O O O O O Si O Si Si Si O O O O O Si Si Si O O O O O O Si Si Si O O O Si O O O O Si O O O O Si O O O O Si Si O O Si Si O O Si O O O O O Si Si Si Si O O O Si O O O Si O O Hf O O Hf O Hf O O O Hf O Hf O O O O Hf O Hf Hf Hf Hf O O O O O O Hf O O O Hf O Hf O O O O Hf O O Hf Hf O O O Hf O O Hf O Hf O O O Hf Hf O O O Hf Hf O O O O Hf O O Ge O Ge O O O O O O Ge O Ge Ge O O O O Ge Ge O O O O Ge", "tags": "101110011011010001010010011000100001011110010000100011110011111001010101211122122221221112212111211211222111121122221212211221122111221221112221111111111111111111111111", "positions_angstrom": [[7.724, 2.61, 9.684], [5.072, 6.774, 6.42], [5.62, 5.93, 9.837], [7.656, 4.289, 11.524], [1.34, 8.281, 11.813], [7.881, 7.636, 6.082], [1.552, 8.604, 6.425], [5.791, 8.493, 10.62], [4.039, 5.611, 9.823], [4.148, 9.952, 6.257], [8.235, 0.037, 11.605], [3.351, 6.962, 10.46], [2.979, 3.093, 6.327], [4.955, 0.106, 12.283], [3.766, 5.393, 8.149], [9.77, 1.144, 8.514], [4.413, 2.364, 6.558], [5.702, 9.188, 12.089], [8.202, 1.289, 8.918], [3.622, 4.446, 10.932], [1.189, 4.68, 7.908], [5.832, 3.13, 6.25], [2.87, 0.361, 14.301], [2.469, 7.542, 7.289], [9.342, 5.638, 5.361], [1.876, 6.914, 11.154], [2.1, 1.237, 13.234], [9.357, 4.074, 5.808], [6.7, 7.83, 8.274], [0.802, 9.751, 7.288], [0.991, 6.612, 9.843], [0.252, 5.694, 8.77], [4.373, 0.968, 5.71], [9.897, 6.681, 7.769], [2.63, 5.498, 5.826], [7.916, 6.788, 10.401], [3.447, 0.871, 8.711], [6.835, 1.577, 16.602], [0.669, 9.79, 9.804], [5.658, 2.504, 11.407], [9.418, 5.891, 12.34], [7.42, 2.819, 6.53], [1.883, 1.278, 8.528], [3.257, 2.212, 12.501], [0.444, 3.66, 5.72], [4.423, 2.023, 8.147], [1.805, 4.212, 6.452], [0.62, 0.262, 8.528], [7.256, 9.551, 12.417], [3.784, 10.035, 7.85], [9.432, 7.019, 6.229], [6.34, 7.835, 6.696], [1.631, 0.354, 11.982], [9.679, 4.921, 9.783], [6.5, 7.291, 9.791], [1.849, 5.82, 12.371], [8.34, 2.939, 5.122], [7.462, 1.465, 7.463], [4.598, 5.551, 13.36], [3.792, 0.843, 10.257], [4.435, 1.46, 11.591], [8.667, 5.45, 10.948], [5.385, 6.857, 13.899], [3.541, 6.37, 6.875], [8.438, 3.956, 7.206], [7.912, 0.057, 9.97], [2.795, 9.296, 5.552], [7.251, 2.764, 11.22], [5.598, 9.187, 6.132], [9.7, 9.965, 11.935], [0.24, 7.899, 5.685], [0.696, 9.697, 11.404], [7.86, 3.151, 21.86], [8.924, 6.11, 17.92], [2.715, 6.637, 19.771], [8.422, 8.386, 20.071], [7.859, 10.152, 21.86], [4.021, 1.398, 22.357], [9.839, 8.382, 16.944], [1.356, 6.647, 23.452], [7.904, 1.4, 23.817], [10.388, 6.649, 22.058], [10.387, 3.148, 22.06], [7.871, 3.206, 19.729], [2.651, 4.897, 23.828], [1.356, 3.147, 23.453], [0.627, 6.186, 16.632], [7.092, 3.974, 17.706], [7.236, 8.59, 16.415], [7.903, 4.899, 23.815], [6.611, 3.146, 23.447], [3.501, 8.47, 20.283], [9.273, 4.898, 22.345], [5.329, 4.855, 18.294], [2.652, 10.299, 19.763], [7.592, 10.241, 19.718], [0.21, 1.397, 23.873], [0.873, 6.916, 19.09], [8.698, 10.498, 17.975], [5.464, 1.396, 23.878], [3.973, 5.036, 19.977], [8.544, 5.378, 15.339], [1.357, 10.146, 23.453], [0.209, 4.898, 23.874], [2.61, 6.65, 21.871], [3.846, 1.365, 20.318], [2.806, 3.12, 19.624], [9.084, 1.314, 20.196], [5.366, 8.278, 17.061], [10.386, 10.147, 22.061], [4.521, 2.983, 18.52], [3.319, 0.358, 17.981], [5.134, 10.147, 22.065], [6.61, 6.646, 23.446], [2.651, 1.4, 23.829], [5.463, 8.396, 23.878], [5.282, 1.157, 17.863], [9.274, 1.398, 22.345], [1.493, 4.673, 19.908], [2.608, 3.152, 21.87], [7.861, 6.651, 21.86], [7.818, 6.49, 19.605], [2.123, 9.332, 16.145], [2.651, 8.399, 23.827], [4.023, 8.397, 22.355], [6.122, 6.81, 18.433], [0.236, 5.026, 18.419], [5.463, 4.897, 23.878], [7.903, 8.398, 23.814], [4.31, 4.797, 16.594], [1.363, 8.088, 17.375], [10.441, 1.032, 18.516], [0.209, 8.396, 23.875], [5.134, 3.147, 22.065], [9.225, 4.894, 20.106], [6.61, 10.146, 23.447], [9.274, 8.397, 22.344], [1.396, 1.646, 19.694], [6.651, 1.624, 19.426], [4.851, 10.105, 16.263], [5.135, 6.646, 22.063], [4.021, 4.897, 22.356], [2.608, 10.153, 21.871], [0.96, 9.701, 18.772], [3.185, 0.229, 16.025], [6.649, 4.792, 20.007], [9.428, 6.685, 16.228], [3.715, 2.024, 16.168], [0.569, 1.245, 16.645], [5.157, 7.16, 15.464], [9.323, 2.935, 18.102], [4.942, 8.197, 13.097], [3.279, 7.414, 17.928], [3.182, 4.747, 12.771], [5.942, 9.777, 18.67], [10.166, 1.459, 15.166], [8.554, 6.314, 13.794], [9.391, 7.604, 14.645], [9.053, 2.816, 15.32], [9.135, 0.025, 15.061], [6.907, 6.612, 13.396], [3.064, 3.696, 16.076], [8.009, 2.848, 16.709], [2.588, 4.013, 14.363], [0.727, 1.885, 13.855], [1.899, 3.805, 17.524], [8.047, 1.604, 12.069], [8.63, 9.568, 16.425]]}, "structure_after_r2SCAN": {"cell_angstrom": [10.5, 10.5, 29.0], "elements": "O O O O O O Si O Si Si Si O O O O O Si Si Si O O O O O O Si Si Si O O O Si O O O O Si O O O O Si O O O O Si Si O O Si Si O O Si O O O O O Si Si Si Si O O O Si O O O Si O O Hf O O Hf O Hf O O O Hf O Hf O O O O Hf O Hf Hf Hf Hf O O O O O O Hf O O O Hf O Hf O O O O Hf O O Hf Hf O O O Hf O O Hf O Hf O O O Hf Hf O O O Hf Hf O O O O Hf O O Ge O Ge O O O O O O Ge O Ge Ge O O O O Ge Ge O O O O Ge", "tags": "101110011011010001010010011000100001011110010000100011110011111001010101211122122221221112212111211211222111121122221212211221122111221221112221111111111111111111111111", "positions_angstrom": [[7.864, 2.668, 9.644], [5.072, 6.774, 6.42], [5.662, 6.018, 9.827], [7.649, 4.377, 11.468], [1.223, 8.26, 11.793], [7.881, 7.636, 6.082], [1.552, 8.604, 6.425], [5.934, 8.568, 10.639], [4.085, 5.715, 9.788], [4.148, 9.952, 6.257], [8.356, 0.183, 11.638], [3.36, 7.067, 10.388], [2.979, 3.093, 6.327], [5.193, 0.229, 12.26], [3.766, 5.393, 8.149], [9.77, 1.144, 8.514], [4.413, 2.364, 6.558], [5.912, 9.295, 12.087], [8.202, 1.289, 8.918], [3.759, 4.583, 10.951], [1.189, 4.68, 7.908], [5.832, 3.13, 6.25], [2.826, 0.915, 14.431], [2.469, 7.542, 7.289], [9.342, 5.638, 5.361], [1.893, 6.973, 11.112], [2.263, 1.4, 13.027], [9.357, 4.074, 5.808], [6.7, 7.83, 8.274], [0.802, 9.751, 7.288], [1.008, 6.59, 9.834], [0.252, 5.694, 8.77], [4.373, 0.968, 5.71], [9.897, 6.681, 7.769], [2.63, 5.498, 5.826], [8.006, 6.84, 10.386], [3.447, 0.871, 8.711], [7.52, 2.513, 16.257], [0.762, 9.826, 9.818], [5.732, 2.561, 11.166], [9.591, 5.825, 12.234], [7.42, 2.819, 6.53], [1.883, 1.278, 8.528], [3.418, 2.249, 12.27], [0.444, 3.66, 5.72], [4.423, 2.023, 8.147], [1.805, 4.212, 6.452], [0.62, 0.262, 8.528], [7.468, 9.608, 12.438], [3.784, 10.035, 7.85], [9.432, 7.019, 6.229], [6.34, 7.835, 6.696], [1.956, 0.143, 12.08], [9.683, 4.891, 9.729], [6.581, 7.344, 9.801], [1.978, 5.944, 12.368], [8.34, 2.939, 5.122], [7.462, 1.465, 7.463], [4.749, 5.804, 13.4], [3.905, 0.716, 10.217], [4.588, 1.472, 11.45], [8.719, 5.466, 10.893], [5.685, 7.016, 13.892], [3.541, 6.37, 6.875], [8.438, 3.956, 7.206], [7.931, 0.117, 10.025], [2.795, 9.296, 5.552], [7.317, 2.845, 11.144], [5.598, 9.187, 6.132], [9.875, 10.275, 11.922], [0.24, 7.899, 5.685], [0.808, 9.755, 11.416], [8.475, 3.792, 21.465], [9.517, 6.864, 17.636], [3.261, 7.199, 19.427], [9.042, 9.034, 19.726], [8.474, 10.794, 21.466], [4.636, 2.039, 21.962], [10.578, 9.014, 16.276], [1.97, 7.288, 23.057], [8.518, 2.041, 23.422], [11.002, 7.29, 21.663], [11.002, 3.79, 21.665], [8.397, 3.909, 19.306], [3.265, 5.538, 23.433], [1.971, 3.788, 23.058], [1.134, 6.682, 16.255], [7.629, 4.787, 17.42], [7.867, 8.992, 16.187], [8.518, 5.54, 23.42], [7.225, 3.787, 23.052], [4.063, 9.091, 19.856], [9.888, 5.539, 21.95], [5.8, 5.602, 17.889], [3.251, 10.927, 19.352], [8.213, 10.889, 19.34], [0.824, 2.038, 23.478], [1.467, 7.576, 18.668], [9.326, 11.026, 17.605], [6.078, 2.037, 23.483], [4.55, 5.614, 19.661], [8.901, 5.729, 15.345], [1.971, 10.787, 23.058], [0.824, 5.54, 23.479], [3.224, 7.292, 21.476], [4.436, 1.982, 19.93], [3.417, 3.715, 19.232], [9.716, 1.963, 19.752], [5.861, 8.907, 16.772], [11.001, 10.788, 21.667], [5.15, 3.635, 18.167], [4.065, 0.895, 17.597], [5.749, 10.788, 21.67], [7.225, 7.287, 23.051], [3.265, 2.042, 23.434], [6.078, 9.037, 23.483], [6.016, 1.871, 17.421], [9.888, 2.039, 21.95], [2.079, 5.315, 19.515], [3.223, 3.793, 21.475], [8.476, 7.292, 21.465], [8.343, 7.158, 19.276], [3.5, 9.449, 15.97], [3.266, 9.041, 23.432], [4.637, 9.038, 21.96], [6.662, 7.525, 18.196], [0.769, 5.61, 18.09], [6.078, 5.538, 23.483], [8.517, 9.04, 23.42], [4.794, 5.253, 16.192], [2.011, 8.6, 16.977], [11.021, 1.672, 18.055], [0.824, 9.037, 23.48], [5.749, 3.788, 21.67], [9.808, 5.533, 19.731], [7.225, 10.787, 23.052], [9.889, 9.038, 21.95], [2.003, 2.21, 19.257], [7.266, 2.265, 19.065], [5.737, 10.776, 15.8], [5.749, 7.287, 21.668], [4.636, 5.538, 21.962], [3.223, 10.794, 21.476], [1.639, 10.323, 18.19], [3.989, 0.699, 15.734], [7.19, 5.454, 19.688], [9.936, 7.262, 15.93], [4.507, 2.511, 15.8], [0.895, 1.81, 16.144], [5.799, 7.46, 15.434], [9.9, 3.729, 17.632], [5.168, 8.346, 13.128], [3.959, 7.639, 17.625], [3.387, 4.983, 12.704], [6.594, 10.433, 18.265], [10.445, 1.99, 14.688], [8.798, 6.407, 13.65], [9.701, 7.786, 14.241], [9.544, 3.461, 14.755], [9.396, 0.567, 14.667], [7.141, 6.624, 13.28], [3.609, 4.053, 15.818], [8.603, 3.906, 16.184], [2.871, 4.125, 14.193], [0.864, 2.191, 13.238], [2.468, 4.172, 17.244], [8.074, 1.732, 12.078], [9.154, 10.101, 16.081]]}, "run_times": ["melt and quench of 2 cells with the learned potential PET-MAD, 64 runs (168 atoms): 2,081 to 5,471 s each on 4 vCPUs (AMD EPYC, Intel Xeon).", "r²SCAN relaxation, 127 runs (168 atoms): 105 to 749 s each on 16 vCPUs (AMD EPYC, Intel Xeon).", "HSE06 single point, 4 runs (168 atoms): 431 to 1,491 s each on 16 vCPUs (AMD EPYC, Intel Xeon)."]}